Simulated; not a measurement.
{"formula": "Ge4TeSe3", "space_group": "Pmn2_1", "property": "second-order optical susceptibility", "method": {"name": "r²SCAN perturbation theory to third order, for the electrons at low frequency with the ions held, on the structure from r²SCAN+rVV10", "program": "The DFT code, with our own scripts for the figures over directions", "known_error": "In our tests on CdTe, ZnGeP₂, GaAs and ZnO, whose gaps in r²SCAN are under 1.5 eV, the largest entries were 1.2, 1.2, 1.35 and 3.2 times those measured with infrared light (ZnO's by Zu et al., arXiv:2304.14532), and a smaller entry was far rougher."}, "notes": ["The response has local fields but no excitons, and keeps r²SCAN's own gap, which is about 0.8 eV on its k-mesh, though a mesh can miss the band edges.", "d is half of χ⁽²⁾, in Voigt's notation with x, y and z along a, b and c. Symmetry, and Kleinman's at low frequency, gives the entries that aren't listed, and all change sign in the inverted crystal.", "A powder's d is Kurtz and Perry's root mean square over orientations, which ignores phase matching. The largest d is a size, without its sign.", "The values leave out spin–orbit coupling.", "The remaining notes are on the crystal's structure and ground state.", "Without spin–orbit coupling, a narrow gap in r²SCAN+rVV10 of a compound of Sb, Te, Hg or Tl can be too wide as well as too narrow."], "caution": "Some of these results are doubtful; see the notes after them.", "values": {"powder_d_pm_per_V": 588, "largest_d_with_pump_and_harmonic_polarised_alike_pm_per_V": 1299, "light_polarised_for_that_d": "along c", "d_pm_per_V": {"d33": 1299, "d31": -561, "d32": -12.3}, "refractive_indices_for_light_polarised": {"along a": 6.159, "along b": 5.156, "along c": 5.032}, "miller_ratio_pm_per_V": 0.024}, "structure": {"cell": {"a": 11.43, "b": 5.817, "c": 5.823}, "sites": [["Ge", "2a", 0, 0.2087, 0], ["Ge", "2a", 0, 0.7597, 0.4687], ["Ge", "4b", 0.2452, 0.712, 0.9689], ["Te", "2a", 0, 0.2449, 0.5223], ["Se", "2a", 0, 0.7632, 0.0276], ["Se", "4b", 0.2495, 0.2698, 0.0242]], "relaxed_in": "r²SCAN+rVV10", "starting_structure": "a calculated one from the Alexandria database"}, "ground_state": {"method": "r²SCAN+rVV10", "program": "dft", "energy_above_hull_meV_per_atom": 69, "magnetic_order": "none"}, "notes_on_the_results": {"notes": ["Miller's ratio is the powder's d over the cube of the mean linear susceptibility. The run bounds its own numerical error at 2.22 pm/V in an entry of d.", "A vibration at Γ is imaginary, at 59i cm⁻¹, so in r²SCAN+rVV10 the crystal would distort, unless zero-point motion or heat holds it. The values are for the structure as it stands."]}, "run_times": {"this_property": ["r²SCAN DFPT Raman tensors and χ⁽²⁾ with their ground state (16 atoms, 32 k-points, 990-point k-mesh for the density and further k-points of its own for the field's response): 46 min on 32 vCPUs (AMD EPYC)."]}}